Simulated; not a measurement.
{"formula": "ThPt2", "space_group": "I4/mmm", "property": "plasma frequency and Fermi velocity", "method": {"name": "r²SCAN", "program": "The DFT code and BoltzTraP2 26.3.1", "known_error": "In our tests on 28 metals, its plasma frequencies missed the measured ones by 13% in the median and were mostly too high, most of all in the magnets Fe and FeSn, at 1.7 and 2.6 times the measured."}, "notes": ["BoltzTraP2 interpolated the bands from 161 irreducible k-points. The sums over the Fermi surface are at 300 K, without spin–orbit coupling. The plasma frequency is Drude's, unscreened. All electrons are taken to have one mean free path λ, which isn't calculated. Correlations that make electrons heavier are left out."], "caution": "The crystal's structure or ground state is in some doubt; see the notes after the results.", "values": {"plasma_frequency_eV": 5.13, "rms_fermi_velocity_1e5_m_per_s": 8.44, "resistivity_times_mean_free_path_1e-16_ohm_m2": 16.0, "lowest_plasma_frequency_eV": 4.14, "highest_plasma_frequency_eV": 5.56, "resistivity_times_mean_free_path_along_best_axis_1e-16_ohm_m2": 13.8, "resistivity_times_mean_free_path_along_worst_axis_1e-16_ohm_m2": 23.5}, "structure": {"cell": {"a": 4.176, "c": 14.489}, "sites": [["Th", "4e", 0, 0, 0.156], ["Pt", "4c", 0, 0.5, 0], ["Pt", "4e", 0, 0, 0.364]], "relaxed_in": "r²SCAN", "starting_structure": "a calculated one from the Materials Project"}, "ground_state": {"method": "r²SCAN", "program": "dft", "energy_above_hull_meV_per_atom": 0, "magnetic_order": "none"}, "notes_on_the_results": {"notes": ["The plasma frequency is 5.56 eV in the ab plane and 4.14 along c, with a root mean square of 5.13. On their own k-mesh, these sums have 0.30 states per eV and atom at the Fermi level.", "The resistivity times λ is 13.8 × 10⁻¹⁶ Ω m² in the ab plane and 23.5 along c, with a harmonic mean of 16.0.", "The remaining notes are on the crystal's structure and ground state.", "Learned potentials relaxed some other structures of this formula and put them higher, and DFT didn't calculate them, so one may still be lower."]}, "run_times": {"this_property": ["r²SCAN single point with band energies, 2 runs (6 atoms, 400 k-points): 11 s (bands at 65 k-points) and 17 s (bands at 161 k-points) on 4 vCPUs (AMD EPYC).", "r²SCAN single point with band energies (6 atoms, 400 k-points, bands at 320 k-points): 11 s on 16 vCPUs (AMD EPYC).", "BoltzTraP2, band interpolation and Boltzmann transport, 2 runs (6 atoms, 3 bands): 10 s (65 irreducible k-points) and 11 s (161 irreducible k-points) on 4 vCPUs (AMD EPYC).", "Together these used 6.2 vCPU-minutes."]}}